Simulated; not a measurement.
{"formula": "BaWO4", "space_group": "I4_1/a", "property": "infrared spectrum", "method": {"name": "r²SCAN, from the harmonic vibrations at Γ and the Born charges", "program": "dft", "known_error": "In our tests of r²SCAN on 200 measured infrared and Raman lines of 41 crystals, half of the frequencies were within 1.6% and nine in ten within 7%, soft ones worst, but no intensity was compared with a measurement."}, "notes": ["By symmetry, the optical modes are 3Ag + 5Bg + 5Eg, seen in Raman spectra alone; 4Au + 4Eu, seen in infrared spectra alone; and 3Bu, seen in neither.", "The lines are at their harmonic, transverse frequencies. Stability away from Γ wasn't calculated. Only some are described one by one, mostly the strongest. Intensities are areas, averaged over directions and for a mole of the formula as it's written. A relative one has the largest as 100, and is null where symmetry forbids the line. Brackets give the direction of the field that is absorbed. Only the main shares of the kinetic energy are given. A line with no motion named may still stretch bonds.", "The values leave out spin–orbit coupling.", "The remaining notes are on the crystal's structure and ground state.", "In a wide-gap oxide of Ti, V, Nb, Ta, Mo or W, the gap in r²SCAN is typically 0 to 15% below the measured edge of absorption, by our tests."], "structure": {"origin_choice": 2, "cell": {"a": 5.644, "c": 12.683}, "sites": [["Ba", "4a", 0, 0.25, 0.125], ["W", "4b", 0, 0.25, 0.625], ["O", "16f", 0.125, 0.0197, 0.7036]], "relaxed_in": "r²SCAN", "starting_structure": "a calculated one from the Materials Project"}, "values": {"infrared_active_lines": 8, "strongest_line_cm-1": 811, "its_intensity_km_per_mol": 1921, "total_intensity_km_per_mol": 3493, "highest_polar_longitudinal_frequency_cm-1": 901, "lines": [{"frequency_cm-1": 62, "symmetry": "Bg", "relative_intensity": null, "raman_active": true, "kinetic_energy": "W 73%, O 15%", "motion": "shifts WO₄ groups"}, {"frequency_cm-1": 102, "symmetry": "Eu (⊥ c)", "relative_intensity": 9, "raman_active": false, "kinetic_energy": "O 50%, Ba 39%"}, {"frequency_cm-1": 115, "symmetry": "Au (∥ c)", "relative_intensity": 4, "raman_active": false, "kinetic_energy": "Ba 63%, W 31%"}, {"frequency_cm-1": 134, "symmetry": "Eu (⊥ c)", "relative_intensity": 3, "raman_active": false, "kinetic_energy": "O 58%, Ba 25%, W 17%"}, {"frequency_cm-1": 268, "symmetry": "Au (∥ c)", "relative_intensity": 7, "raman_active": false, "kinetic_energy": "O 90%", "motion": "bends WO₄ groups"}, {"frequency_cm-1": 302, "symmetry": "Eu (⊥ c)", "relative_intensity": 10, "raman_active": false, "kinetic_energy": "O 88%", "motion": "bends WO₄ groups"}, {"frequency_cm-1": 378, "symmetry": "Au (∥ c)", "relative_intensity": 2, "raman_active": false, "kinetic_energy": "O 98%", "motion": "bends WO₄ groups"}, {"frequency_cm-1": 806, "symmetry": "Au (∥ c)", "relative_intensity": 48, "raman_active": false, "kinetic_energy": "O 89%", "motion": "stretches W–O antisymmetrically"}, {"frequency_cm-1": 811, "symmetry": "Eu (⊥ c)", "relative_intensity": 100, "raman_active": false, "kinetic_energy": "O 88%", "motion": "stretches W–O antisymmetrically"}, {"frequency_cm-1": 938, "symmetry": "Ag", "relative_intensity": null, "raman_active": true, "kinetic_energy": "O 100%", "motion": "stretches W–O symmetrically"}], "all_absorbing_lines_cm-1": [102, 115, 134, 268, 302, 378, 806, 811], "their_relative_intensities": [9, 4, 3, 7, 10, 2, 48, 100]}, "measured": ["The measured highest Raman-active phonon that isn't an LO mode is 926 cm⁻¹, the highest Raman-active mode, at room temperature, by Raman scattering, on a single crystal (Manjón et al., arXiv:cond-mat/0605647, 2006).", "A measured frequency includes anharmonicity, which a harmonic one leaves out, and a mode that the measurement doesn't see can lie higher."], "ground_state": {"method": "r²SCAN", "program": "dft", "energy_above_hull_meV_per_atom": 0, "magnetic_order": "none"}, "notes_on_the_results": {"notes": ["The measured lines, matched by symmetry and order, are from Manjón et al. (arXiv:cond-mat/0605647; at 300 K) and as quoted by Manjón et al. (arXiv:cond-mat/0605647; at 300 K).", "The Born charges, as means over directions and each element's atoms, are 2.99 for Ba, 4.02 for W and −1.75 for O.", "The remaining notes are on the crystal's structure and ground state.", "The crystal's relaxation began in space group C2/c with 12 atoms in the primitive cell, and ended within 0.03 Å of the higher symmetry of space group I4_1/a."]}, "run_times": {"this_property": ["r²SCAN DFPT Γ-point phonons, permittivity and Born charges with their ground state (12 atoms, 45 k-points): 1.7 min on 16 vCPUs (AMD EPYC)."]}}